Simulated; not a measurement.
{"formula": "NiMnSe4", "space_group": "P2/m", "property": "magnetic ground state among collinear orders", "method": {"name": "r²SCAN+rVV10", "program": "dft", "known_error": "On metals of V to Ni other than oxides and halides in our tests, it told rightly whether a magnet has a net moment or is an antiferromagnet in 82 of 96, made strong magnets' net moments 14% too large on average, and gave moments to 13 of 22 that have no magnetic order. Its competing phases and elements may have used any of our builds. Put on one zero, their energies agreed within 0.13 meV per atom in nine of ten, but about one magnetic run in fifty ended in another state."}, "notes": ["The moments are spins alone, and a site's is that within a sphere whose radius is about 0.4 of its atom's shortest bond.", "A label such as Se1 counts that element's sites, in the structure's order.", "The polarisation is averaged over about 0.1 eV.", "Moments that are too large can reverse the polarisation's sign, as they do in iron.", "In our tests, without rVV10, r²SCAN made most magnetic metals' net moments too large, a few by over half. A weak moment can be several times too large, and even a large one may not be real.", "Without a U, r²SCAN+rVV10 can turn an insulating sulfide or selenide with moments into a metal, as r²SCAN did GaV₄S₈ in our tests, though most such metals had no gap in HSE06 either."], "caution": "Some of these results are doubtful; see the notes after them.", "structure": {"cell": {"a": 5.348, "b": 3.559, "c": 6.16, "beta": 90.33}, "sites": [["Ni", "1a", 0, 0, 0], ["Mn", "1f", 0, 0.5, 0.5], ["Se", "2m", 0.2529, 0, 0.328], ["Se", "2n", 0.2374, 0.5, 0.8439]], "relaxed_in": "r²SCAN+rVV10", "starting_structure": "a calculated one from the Alexandria database"}, "values": {"magnetic_order": "ferromagnetic", "kind_of_order_is_decided_in_this_method": false, "net_moment_μB_per_formula_unit": 3.16, "magnetisation_T": 0.31, "site_moments_μB": {"Ni": 0.25, "Mn": 3.26, "Se1": -0.11, "Se2": -0.08}, "spin_polarisation_at_fermi_level_percent": 62, "list_of_orders": [{"order": "parallel spins", "energy_meV_per_magnetic_atom": 0}, {"order": "spins opposed in none of the Mn–Mn pairs at 3.56 Å, none at 5.34 Å and all at 6.16 Å", "energy_meV_per_magnetic_atom": 3.5}, {"order": "spins opposed in none of the Mn–Mn pairs at 3.56 Å, all at 5.34 Å and all at 6.16 Å", "energy_meV_per_magnetic_atom": 8.4}, {"order": "spins opposed in none of the Mn–Mn pairs at 3.56 Å, all at 5.34 Å and none at 6.16 Å", "energy_meV_per_magnetic_atom": 9.7}, {"order": "spins opposed in all of the Mn–Mn pairs at 3.56 Å, none at 5.34 Å and none at 6.16 Å", "energy_meV_per_magnetic_atom": 24}]}, "ground_state": {"method": "r²SCAN+rVV10", "program": "dft", "energy_above_hull_meV_per_atom": 35}, "notes_on_the_results": {"notes": ["By their coarse meshes of k-points, the list's energies can be several meV off.", "The magnetic order is undecided, since the lowest states are too close to rank with confidence. One of them has opposed spins and no net moment, and the values are for another.", "This is the lowest state found from 12 collinear starts. The list's distances and energies, per Mn, are from rougher runs with fewer k-points, on the structure relaxed from parallel spins. With the two compared states relaxed and with the full k-points, the best other state lies 0.9 meV per Mn higher. The list leaves out further states, from +14.1 up."]}}